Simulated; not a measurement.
{"formula": "Ba3Bi2TeO9", "space_group": "P-3c1", "property": "relaxed structure and ground state", "method": {"name": "vdW-DF3-opt2", "program": "VASP 6.6.1", "in_general": "The crystal is relaxed with density functional theory in VASP, a plane-wave PAW code, using vdW-DF3-opt2, a nonlocal van der Waals functional, with spin. DFT starts from a learned potential's guess (PET-MAD or PET-OMat) where that lies near the starting structure, and from the starting structure too where the guess goes far. A few collinear magnetic orders are tried wherever a moment survives, and the relaxation keeps the starting symmetry unless such an order lowers it. All this is at 0 K, for perfectly ordered crystals, without zero-point energy, spin–orbit coupling or a Hubbard U. VASP gives the energies, forces and stresses, and our own optimiser moves the atoms and the cell, with the stress corrected for the finite cutoff.", "caveats": ["Spin–orbit coupling, which is left out, may narrow this gap. In our tests on 266 insulators with bismuth, pooled over methods from PBE and r²SCAN to hybrids and G₀W₀, it took 0.45 eV off the gap in the median, and up to 1.7."]}, "values": {"volume_Å3_per_atom": 16.51, "density_g_per_cm3": 7.39, "formation_energy_eV_per_atom": -2.115, "band_gap_eV": 2.15, "least_direct_gap_eV": 2.18, "magnetic_order": "none"}, "structure": {"cell": {"a": 6.222, "c": 14.772}, "sites": [["Ba", "2a", 0, 0, 0.25], ["Ba", "4d", "1/3", "2/3", 0.0833], ["Bi", "4d", "1/3", "2/3", 0.3336], ["Te", "2b", 0, 0, 0], ["O", "6f", 0.4395, 0, 0.25], ["O", "12g", 0.0722, 0.2873, 0.9239]], "relaxed_in": "vdW-DF3-opt2", "starting_structure": "a measured one from the Crystallography Open Database", "before_relaxation": {"space_group": "P-3c1", "cell": {"a": 6.183, "c": 14.864}, "sites": [["Ba", "2a", 0, 0, 0.25], ["Ba", "4d", "1/3", "2/3", 0.081], ["Bi", "4d", "1/3", "2/3", 0.3314], ["Te", "2b", 0, 0, 0], ["O", "6f", 0.4543, 0, 0.25], ["O", "12g", 0.0866, 0.2882, 0.926]]}}, "measured": ["Measured at an unlisted temperature: a = 6.183 Å and c = 14.864 Å (Park and Woodward, International Journal of Inorganic Materials 2, 153, 2000; COD 1521722). The relaxed volume is 0.6% larger. In the measured cell, the relaxed fractional coordinates put every atom within 0.10 Å of its measured place."], "notes_on_the_results": {"notes": ["Relaxed Ba₃Bi₂TeO₉: space group P-3c1, 30 atoms in the primitive cell, 16.51 Å³ per atom, 7.39 g/cm³", "Neighbours: Ba1 has 9 O (3 at 2.73 and 6 at 3.03 Å) [3 more O at 3.49 Å]. Ba2 has 9 O (3 at 2.68, 3 at 3.07 and 3 at 3.15 Å) [3 more O at 3.57 Å]. Bi has 6 O (3 at 2.21 and 3 at 2.48 Å). Te has 6 O at 1.96 Å [TeO₆ octahedron]. O1 has 2 Bi at 2.21 Å (160° apart) and 3 Ba (1 at 2.73 and 2 at 3.07 Å). O2 has 1 Te at 1.96 Å, 1 Bi at 2.48 Å and 3 Ba (1 at 2.68, 1 at 3.03 and 1 at 3.15 Å). The shortest Ba–Bi distance is 3.69 Å.", "Formation energy: −2.115 eV per atom, from bcc Ba (space group Im-3m), rhombohedral Bi (space group R-3m), trigonal Te (space group P3_121) and O₂ molecules.", "Magnetism: no moments survive from a start with parallel spins.", "Band gap (vdW-DF3-opt2): 2.15 eV, indirect, from a point near k = (0.01, 0.24, 0.11) to a point near k = (0, 0.35, 0.3). At their nearest, the two edges' k-points lie 0.14 Å⁻¹ apart. The least direct gap is 2.18 eV, at a point near k = (0.01, 0.31, 0.28). Spin–orbit coupling, which is left out, may narrow this gap. In our tests on 266 insulators with bismuth, pooled over methods from PBE and r²SCAN to hybrids and G₀W₀, it took 0.45 eV off the gap in the median, and up to 1.7. Here k is in the reciprocal axes of the conventional cell."]}, "run_times": {"this_calculation": ["VASP, vdW-DF3-opt2 single point, 2 runs (30 atoms): 1.8 min (9 k-points, spin-polarised, light settings) and 2.9 min (50 k-points) on 32 vCPUs (AMD EPYC).", "The learned potential PET-OMat, finite-difference Hessian to precondition DFT's relaxation (30 atoms): 17 s on 4 vCPUs (AMD EPYC).", "VASP, vdW-DF3-opt2 relaxation (30 atoms, 9 k-points, 3 steps): 3.0 min on 32 vCPUs (AMD EPYC).", "VASP, vdW-DF3-opt2 single point with band energies (30 atoms, 36 k-points, bands at 146 k-points): 21 min on 32 vCPUs (AMD EPYC).", "Together these used 15 vCPU-hours."]}}